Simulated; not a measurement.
{"formula": "ZrN", "space_group": "Fm-3m", "property": "pair of antisites", "of": {"defect": "N and Zr on each other's sites", "charge": 0}, "method": {"name": "r²SCAN supercell, relaxed in a fixed cell", "program": "dft", "known_error": "It wasn't checked against measurement; in seven tests a larger cell changed it by up to 0.34 eV, and may change it by more where the two atoms aren't neighbours or leave their sites."}, "notes": ["DFT relaxed at least one pair, and any others may have been relaxed only by a learned potential (PET-OMat)."], "caution": "Some of these results are doubtful; see the notes after them.", "structure": {"cell": {"a": 4.586}, "sites": [["Zr", "4a", 0, 0, 0], ["N", "4b", 0.5, 0.5, 0.5]], "relaxed_in": "r²SCAN", "starting_structure": "a measured one from the Crystallography Open Database"}, "values": {"energy_to_exchange_two_nearby_atoms_eV": null}, "ground_state": {"method": "r²SCAN", "program": "dft", "energy_above_hull_meV_per_atom": 0, "magnetic_order": "none"}, "notes_on_the_results": {"notes": ["Its energy isn't settled. No pair that was calculated stays exchanged: on relaxing, an atom goes back to its own site.", "The remaining notes are on the crystal's structure and ground state.", "Learned potentials relaxed some other structures of this formula and put them higher, and DFT didn't calculate them, so one may still be lower."]}, "run_times": {"this_property": ["The learned potential PET-OMat, relaxations of a supercell with an antisite pair, 2 runs (54 atoms, 1 defect position): 21 to 25 s each on 16 vCPUs.", "r²SCAN relaxation in a fixed cell, 2 runs (54 atoms, 3×3×3 k-mesh): 4.5 min (25 steps) and 5.0 min (18 steps) on 16 vCPUs (AMD EPYC).", "r²SCAN single point, 4 runs (54 atoms, 3×3×3 k-mesh, spin-polarised): 36 to 84 s each on 16 vCPUs, summing to 3.5 min.", "r²SCAN single point, 2 runs (2 atoms): 1 s (18×18×18 k-mesh) and 1 s (9×9×9 k-mesh) on 4 vCPUs (AMD EPYC).", "Together these used 3.7 vCPU-hours.", "Its runs, timed or not, include those on the perfect crystal."]}}